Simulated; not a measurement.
{"formula": "NaRhBi", "space_group": "P4/nmm", "property": "plasma frequency and Fermi velocity", "method": {"name": "r²SCAN", "program": "The DFT code and BoltzTraP2 26.3.1", "known_error": "In our tests on 28 metals, its plasma frequencies missed the measured ones by 13% in the median and were mostly too high, most of all in the magnets Fe and FeSn, at 1.7 and 2.6 times the measured."}, "notes": ["BoltzTraP2 interpolated the bands from 147 irreducible k-points. The sums over the Fermi surface are at 300 K, without spin–orbit coupling. The plasma frequency is Drude's, unscreened. All electrons are taken to have one mean free path λ, which isn't calculated. Correlations that make electrons heavier are left out."], "values": {"plasma_frequency_eV": 3.54, "rms_fermi_velocity_1e5_m_per_s": 3.94, "resistivity_times_mean_free_path_1e-16_ohm_m2": 16.4, "lowest_plasma_frequency_eV": 3.14, "highest_plasma_frequency_eV": 3.72, "resistivity_times_mean_free_path_along_best_axis_1e-16_ohm_m2": 15.2, "resistivity_times_mean_free_path_along_worst_axis_1e-16_ohm_m2": 19.6}, "structure": {"origin_choice": 2, "cell": {"a": 4.347, "c": 7.344}, "sites": [["Na", "2c", 0.25, 0.25, 0.3206], ["Rh", "2a", 0.75, 0.25, 0], ["Bi", "2c", 0.25, 0.25, 0.7791]], "relaxed_in": "r²SCAN", "starting_structure": "a calculated one from the Alexandria database"}, "ground_state": {"method": "r²SCAN", "program": "dft", "energy_above_hull_meV_per_atom": 25, "magnetic_order": "none"}, "notes_on_the_results": {"notes": ["The plasma frequency is 3.72 eV in the ab plane and 3.14 along c, with a root mean square of 3.54. On their own k-mesh, these sums have 0.71 states per eV and atom at the Fermi level.", "The resistivity times λ is 15.2 × 10⁻¹⁶ Ω m² in the ab plane and 19.6 along c, with a harmonic mean of 16.4."]}, "run_times": {"this_property": ["r²SCAN single point with band energies, 2 runs (6 atoms, 384 k-points): 21 s (bands at 65 k-points) and 24 s (bands at 147 k-points) on 4 vCPUs (Intel Xeon).", "r²SCAN single point with band energies (6 atoms, 384 k-points, bands at 320 k-points): 13 s on 16 vCPUs (Intel Xeon).", "BoltzTraP2, band interpolation and Boltzmann transport, 2 runs (6 atoms, 4 bands): 4 s (65 irreducible k-points) and 4 s (147 irreducible k-points) on 4 vCPUs (Intel Xeon).", "Together these used 7.0 vCPU-minutes."]}}